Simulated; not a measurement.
{"title": "CF₄ leaving (*Si)CF₃, with a neighbour's F, on Si(100)-(2×1), with one F on each dimer atom (after 2 F₂)", "sort": "elimination of a saturated product", "process": "chemical etching, by neutral molecules or atoms in a vacuum, with no ions, light or solvent", "equation": "(*Si)CF₃ + *Si–F → *Si + *Si + CF₄(g)", "notation": "A star marks an atom that is bound to the rest of the solid, a dot a dangling bond, and (g) one molecule or atom in the gas.", "surface": "Si(100)-(2×1), with one F on each dimer atom. C took the place of the reacting Si atom. The surface had already been through (*Si)₂(*SiF)CF + F₂(g) → (*Si)₂CF₂ + *SiF₂. Then came (*Si)₂CF₂ + F₂(g) → (*Si)CF₃ + *SiF. Each earlier step gave the lowest such product that a search found, whatever its barrier.", "series": [{"series": "A surface atom takes a neighbour's end group (the surface: Si(100)-(2×1), with one F on each dimer atom; the site: 1; the atom's end groups: F₃; the atom's bonds to the solid: 1; the earlier steps: 2 × F₂; the group that moves: F)", "what_changes": "the reacting element", "here": "C"}, {"series": "A surface atom takes a neighbour's end group (the surface: Si(100)-(2×1), with one X on each dimer atom; the site: 1; the atom's end groups: X₃; the atom's bonds to the solid: 1; the earlier steps: 2 × X₂; the reacting element: C; the group that moves: X)", "what_changes": "the halogen X", "here": "F"}], "method": {"slab": "The slab was cut from the bulk crystal, with 7 atomic layers and an H-capped back. The lowest 2 layers and their H are held. For this record DFT relaxed all but the 32 held atoms of the slab's 84 (Si₅₅CH₁₆F₁₂), in a periodic cell of 10.87 by 10.87 Å at 90° (1.18 nm²) that is 25 Å high. The cell's sides and the held atoms' places were set beforehand, with our DFT code, another plane-wave PAW code.", "dft": "Plane-wave PAW DFT in VASP 6.6.1, with a cutoff of 500 eV, a 2×2 mesh of k-points shifted from Γ by 0.5 and 0.5 of a step, Gaussian smearing of 0.01 eV and a dipole correction. Each gas is one molecule in a box, at the same cutoff. The PAW datasets are VASP's C_GW_new, F_GW_new, H_GW and Si, whose projectors are applied in real space on slabs. Structures were converged on r²SCAN+rVV10's own forces, to 0.03 eV/Å unless a doubt says otherwise, by our optimiser, in which a learned potential only chooses the next point. Each energy is then a single point from a fresh start, with its total moment held at a whole number. Where a closed shell on a slab had orbitals that polarise easily, or a narrow gap, a start with opposed moments was tried too, and a triplet if that won, if the gap was narrow or, in r²SCAN+rVV10, if one atom had filled and empty levels close together. A molecule with a small gap was tried at other total moments. Other methods began from r²SCAN+rVV10's moments, and on a slab kept an open shell's total. The lowest state is given, and that search can miss a lower one. The values in HSE06-D3(BJ), rev-vdW-DF2 and RPBE are such single points on r²SCAN+rVV10's structures, and not those methods' own minima or saddles. RPBE has no dispersion term, so can put a state that dispersion binds, as it does a large adsorbed molecule, far too high. Short launches in RPBE start each run, seed its spins, and print the charges of r²SCAN+rVV10's orbitals, which they then hold still. Their energies and forces, of which VASP can warn, aren't used. HSE06's exact exchange is on VASP's coarser grid (PRECFOCK = Fast), which by an estimate puts about 1% of such cases off by 0.02 to 0.05 eV, or over 10% of a small value.", "search": "Paths were searched with the potential PET-MAD (PET-MAD-S 1.6, learned from r²SCAN without spin), with D3(BJ) added. From 2 choices of reacting atoms it relaxed 282 poses with the bonds half made, tried to climb from 1 of them to saddles, and drove the bonds from 30 other starts, and found 18 paths, repeats included. 4 of the lowest paths were then tried in DFT. A path, or another reaction altogether, may exist. Beside those counts, a second search from 20 new starts, with another learned potential, offered DFT two further paths. The lowest product was also sought by a second search, from new starts.", "zero_point_terms": "They are harmonic, from the vibrations of 13 atoms at and around the reacting bonds, with all the others held. DFT's are from central differences of 0.03 Å, which soften the turning of an X–H, so that a free H₂'s or HF's reads up to about 200i cm⁻¹. "}, "known_errors": ["Against seven measured activation energies of eliminations from silanes, halodisilanes and germanes in the gas, r²SCAN+rVV10 with zero-point terms was off by 0.18 eV on average (8%), and missed our mark on the changes between like reactions (0.28 eV off, or about 100% of their mean size). On those molecules ωB97M-V (7%) and CCSD(T) (5%) met our marks. Taking SiF₂, SiCl₂, GeCl₂ or GeBr₂ out of a whole dimer on a perfect (100) terrace needed about twice the energy that their measured desorption temperatures imply (2.1 eV or 93% more, for an assumed prefactor of 10¹⁴ per second), which missed our mark, so a real face probably loses them by another route. These checks, and any counts of repeated searches, are from calculations in our DFT code, another code. The quickest 26 of 28 steps that were searched afresh in both codes had the same sort of outcome, though in one a search found only a part of the path. Their r²SCAN+rVV10 barriers and other energies differed by a mean 0.018 eV (under 2%), and by at most 0.05 eV but for two reaction energies (0.13 and 0.28 eV), whose searches probably found different products. The other 2 weren't compared.", "In a random 44 steps with a whole barrier, a harder search from another seed moved that by a mean 0.04 eV (3%), and lowered no highest saddle by over 0.05 eV, but in two it found only a barrier 0.3 or 0.5 eV (5 or 48%) higher. Of eight with a partial or stray path, it lowered one by 1.05 eV (75% of those barriers' mean). Of 11 with no barrier, it gave a saddle in one. ", "Energies are electronic ones, extrapolated to no smearing, with no zero-point, thermal or entropy terms and no spin–orbit coupling. They hold for this slab and coverage, and the slab's size wasn't varied for this case.", "A surface that earlier steps prepared may not be in its lowest form. ", "The earlier steps leave the group in a pit, where its neighbours' new atoms can press on it, and its leaving relieves that strain. "], "reacting_bonds": {"mechanism_searched": "The reacting C atom takes F from a nearby atom, and leaves. The two atoms that lose a bond are free to join.", "where_the_product's_search_began": "from a nearby atom", "bonds_to_form": ["C49–F84"], "bonds_to_break": ["Si41–F84", "C49–Si48"], "pairs_that_the_search_drew_together": ["Si41–Si48"]}, "outcome": "No path for this step was found, so the barrier is unknown. The search ended thus: “The search hadn't ended after 204 DFT calculations.” The product is the lowest that a separate search with the potential found, relaxed by DFT.", "values": [{"quantity": "barrier", "definition": "No path was found.", "eV": null}, {"quantity": "reaction energy", "definition": "The energy of the products apart less that of the surface before the step. It's negative where the step releases energy. The surface after is the lowest of 2 relaxed forms.", "eV": {"r²SCAN+rVV10": 2.11, "HSE06-D3(BJ)": 1.7, "rev-vdW-DF2": 1.76, "RPBE": 0.78}, "agreement": "The slab's 3 methods with dispersion agree on the sign, and span 0.41 eV, or 19% of r²SCAN+rVV10's value. RPBE, without dispersion, has the same sign as r²SCAN+rVV10.", "zero_point_term_to_add_eV": {"r²SCAN+rVV10": -0.03}}], "states": {"about": "All of these are r²SCAN+rVV10's, unless a key names another method. An atom's number is its place in the cell, and a bonded neighbour is any atom within about 1.3 times the sum of the covalent radii, which at a saddle can be a mere contact. Energies count from the surface before the step, with any arriving gas far away. A slab's gap and edges are those of the whole thin slab at its k-points, surface states and underside included, so they aren't the material's own. Those points omit Γ, so they can overstate even the slab's gap, and serve only to compare states. Where a molecule has no bound empty level, its LUMO is a state of its box. The dipole is the whole cell's, and is positive where its positive end is on top. Bader's charges are left out where their basins were doubtful, and on a slab with covalent bonds between like atoms, where their signs can mislead. Hirshfeld's are on another scale, and are usually several times smaller. ", "in_order": [{"state": "the surface before the step", "is": "a minimum", "energy_eV": 0.0, "lengths_Å": {"C49–F84": 2.58, "Si41–F84": 1.63, "C49–Si48": 1.98, "Si41–Si48": 4.11}, "bonded_neighbours_Å": {"Si41": "F84 1.63, Si37 2.32, Si50 2.34, Si34 2.38", "Si48": "C49 1.98, Si33 2.36, Si56 2.36, Si36 2.40", "C49": "F73 1.33, F81 1.37, F83 1.37, Si48 1.98", "F84": "Si41 1.63"}, "hirshfeld_charges_e": {"Si41": 0.16, "Si48": 0.07, "C49": 0.18, "F84": -0.16}, "gap_eV": {"r²SCAN+rVV10": 1.6, "HSE06-D3(BJ)": 2.06}, "band_edges_from_the_vacuum_eV": {"r²SCAN+rVV10": {"highest_filled": -6.85, "lowest_empty": -5.26}, "HSE06-D3(BJ)": {"highest_filled": -7.23, "lowest_empty": -5.17}}, "dipole_e_Å": -1.05}, {"state": "the surface after the step", "is": "a minimum", "lengths_Å": {"Si41–Si48": 3.06}, "bonded_neighbours_Å": {"Si41": "Si37 2.36, Si34 2.38, Si50 2.46", "Si48": "Si36 2.36, Si33 2.38, Si56 2.46"}, "hirshfeld_charges_e": {"Si41": 0.03, "Si48": 0.03}, "gap_eV": {"r²SCAN+rVV10": 0.92, "HSE06-D3(BJ)": 1.33}, "band_edges_from_the_vacuum_eV": {"r²SCAN+rVV10": {"highest_filled": -6.7, "lowest_empty": -5.78}, "HSE06-D3(BJ)": {"highest_filled": -7.04, "lowest_empty": -5.71}}, "dipole_e_Å": -0.92}, {"state": "the leaving gas", "is": "a molecule of CF₄", "lengths_Å": {"C49–F84": 1.32}, "bonded_neighbours_Å": {"C49": "F84 1.32, F81 1.33, F83 1.33, F73 1.33", "F84": "C49 1.32"}, "hirshfeld_charges_e": {"C49": 0.36, "F84": -0.09}, "homo_lumo_gap_eV": {"r²SCAN+rVV10": 10.77, "HSE06-D3(BJ)": 11.84}}]}, "structures": {"about": "Positions in Å of the reacting groups and the atoms that hold them, with the vacuum along +z. The minima and saddles are r²SCAN+rVV10's. The slab is periodic in its plane, so two bonded atoms may be printed a cell apart.", "the surface before the step": "Si33 -0.08 5.41 12.43; Si34 2.71 8.10 12.47; Si36 2.74 2.85 12.41; Si37 5.53 5.44 12.17; Si41 4.25 6.71 13.63; Si48 1.18 3.99 13.83; C49 1.30 5.12 15.45; Si50 5.94 7.64 14.95; Si56 0.39 2.07 14.95; F73 2.09 4.68 16.42; F81 1.57 6.44 15.25; F83 0.02 5.11 15.94; F84 3.64 5.42 14.42", "the surface after the step": "Si33 0.03 5.46 12.47; Si34 2.69 8.13 12.47; Si36 2.76 2.78 12.27; Si37 5.37 5.39 12.27; Si41 3.85 6.47 13.72; Si48 1.69 4.30 13.72; Si50 5.74 7.49 14.92; Si56 0.66 2.41 14.92"}, "run_times": ["r²SCAN+rVV10 relaxation in VASP, with the learned potential PET-MAD choosing the steps, 2 runs (80 atoms): 794 to 811 s each on 16 vCPUs (AMD EPYC).", "r²SCAN+rVV10 single point in VASP, after a rough start in RPBE, 13 runs (79 to 84 atoms): 230 to 2,608 s each on 32 vCPUs (AMD EPYC, Intel Xeon).", "search for the lowest product with the learned potential PET-MAD and D3(BJ), 3 runs (82 to 84 atoms): 125 to 157 s each on 16 vCPUs (AMD EPYC, Intel Xeon).", "r²SCAN+rVV10 relaxation of a molecule in VASP, with the learned potential PET-MAD choosing the steps, 3 runs (2 to 5 atoms): 105 to 214 s each on 8 vCPUs (AMD EPYC, Intel Xeon).", "r²SCAN+rVV10 single point of a molecule in VASP, after a rough start in RPBE, 3 runs (2 to 5 atoms): 95 to 112 s each on 8 vCPUs (AMD EPYC, Intel Xeon).", "r²SCAN+rVV10 relaxation in VASP, with the learned potential PET-MAD choosing the steps, 9 runs (79 to 84 atoms): 246 to 1,304 s each on 32 vCPUs (AMD EPYC, Intel Xeon).", "relaxations with the learned potential PET-MAD and D3(BJ) (84 atoms): 433 s on 8 vCPUs (AMD EPYC).", "search for the step's paths with the learned potential PET-MAD and D3(BJ), 2 runs (84 atoms): 2,237 to 3,210 s each on 16 vCPUs (AMD EPYC, Intel Xeon).", "starts for a second search with the learned potential PET-MAD and D3(BJ), 2 runs (84 atoms): 429 to 450 s each on 8 vCPUs (AMD EPYC).", "searches for saddles and their ends with a learned potential, and not DFT, 2 runs (84 atoms): 117 to 132 s each on one shared H100.", "single points on a second search's paths with the learned potential PET-MAD and D3(BJ), 2 runs (84 atoms): 51 to 59 s each on 4 vCPUs (AMD EPYC).", "r²SCAN+rVV10 search for saddles and their ends in VASP, with the learned potential PET-MAD choosing the steps, 2 runs (84 atoms): 86,445 to 86,684 s each on 32 vCPUs (AMD EPYC).", "first guesses at the step's saddles with the learned potential PET-MAD and D3(BJ) (84 atoms): 346 s on 16 vCPUs (AMD EPYC).", "relaxations with a learned potential, and not DFT (79 atoms): 9 s on one shared H100.", "checks of the proposed structures with the learned potential PET-MAD and D3(BJ) (84 atoms): 28 s on 8 vCPUs (AMD EPYC).", "rev-vdW-DF2 single point of a molecule in VASP, after a rough start in RPBE (5 atoms): 36 s on 8 vCPUs (Intel Xeon).", "RPBE single point of a molecule in VASP, after a rough start in RPBE (5 atoms): 21 s on 8 vCPUs (Intel Xeon).", "HSE06-D3(BJ) single point of a molecule in VASP, after a rough start in RPBE (5 atoms): 30 s on 8 vCPUs (Intel Xeon).", "rev-vdW-DF2 single point in VASP, after a rough start in RPBE, 2 runs (79 to 84 atoms): 233 to 571 s each on 16 vCPUs (AMD EPYC).", "RPBE single point in VASP, after a rough start in RPBE, 2 runs (79 to 84 atoms): 136 to 453 s each on 16 vCPUs (AMD EPYC).", "HSE06-D3(BJ) single point in VASP, after a rough start in RPBE, 2 runs (79 to 84 atoms): 695 to 835 s each on 32 vCPUs (AMD EPYC).", "r²SCAN+rVV10 force constants by finite differences in VASP, 2 runs (79 to 84 atoms): 5,093 to 7,605 s each on 32 vCPUs (AMD EPYC, Intel Xeon).", "r²SCAN+rVV10 force constants by finite differences in VASP (5 atoms): 625 s on 8 vCPUs (Intel Xeon)."]}